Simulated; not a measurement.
{"material": "NbCrN on β-Ga₂O₃(100)", "family": "contacts to zinc oxide and gallium oxide", "design": {"semiconductor": "beta-Ga2O3", "face": "(100)", "contact": "NbCrN"}, "name": "NbCrN on β-Ga₂O₃(100)", "semiconductor": "beta-Ga2O3", "semiconductor_face": "(100)", "contact": "NbCrN", "contact_structure": "relaxed from COD 1528599", "contact_space_group": "P4/nmm", "spin": "none, so any magnetic order is left out", "terminating_element": null, "segregated_element": null, "method": "Periodic cells of alternating semiconductor and contact, each with two interfaces and its own orientation of the contact, which takes the strain. The learned potential PET-MAD chose each cell's endings and arrangement. The DFT code then relaxed all but the semiconductor's middle in r²SCAN (PAW, 480 eV). A barrier joins r²SCAN's Fermi level to the bulk's HSE06 band edges through the electrostatic potential in that middle. It and the interface energy are means of the cell's two interfaces. The interface energy is against the bulk semiconductor and the strained contact, whose strain energy is the learned potential's, at the chemical potentials given, which are in the middle of any range that is left free, and against the pure element for any added atoms. That with no reservoir has each cell at the potentials that favour it least, of those that the two crystals allow. A relaxation has settled once its forces are under 0.12 eV/Å and the next step promises under 0.03 eV, or once they are under 0.35 eV/Å and two steps have gained under 0.03 eV.", "check_against_measurements": {"summary": "This method failed its comparison with measurements on such contacts. Against published electron barriers of 28 contacts on ZnO and β-Ga₂O₃, it was 0.57 eV off (root mean square), and 0.28 eV too low on average. The difference between two contacts was 0.75 eV off, which is worse than the 0.25 eV of predicting none, as it makes barriers vary with the metal far more than measured ones do. Compounds and interface energies are unchecked. That comparison came before the search was made to favour stoichiometric faces, and a rerun of most of its cases was still worse than predicting none. The calculated gaps of ZnO and β-Ga₂O₃ are only 2.50 and 4.19 eV, against a measured 3.35 (as quoted in Allen's thesis, University of Canterbury, 2008) and 4.88 (as quoted by Mock et al., Physical Review B 96, 245205, 2017), so hole barriers are probably too low. So these values are this method's, and aren't known to be a real contact's.", "properties": {}}, "notes": ["every interface is clean and at 0 K; the search lets the outer 3 to 4 Å of each crystal mix, which for a reactive metal can take up most or all of the contact, as that may be only 11 Å thick", "the search is short and can miss the lowest arrangement, and the barriers have no image lowering or band bending", "the k-mesh is shifted to leave out the zone's centre, so states at a band's very edge aren't sampled; a negative barrier means that the Fermi level lies in the band, and its size is rough", "in choosing the cells, any more or less O than a stoichiometric face has was priced at whichever end of the semiconductor's range of chemical potentials favours it least"], "caution": "Some of these results are doubtful; see the notes after them.", "electron_barrier_eV": 0.8, "hole_barrier_eV": 3.39, "hse06_band_gap_eV": 4.19, "interface_energy_J_per_m2": -1.16, "interface_energy_with_no_reservoir_J_per_m2": 1.64, "values_are": "means over the cells", "cells_without_a_result": 0, "barrier_standard_error_eV": 0.27, "barrier_standard_error_is": "from the 0.27 eV by which such a contact's cells usually scatter", "chemical_potentials_against_the_elements_eV": {"Ga": -2.61, "O": -1.74, "Nb": -0.89, "Cr": -0.89, "N": -0.89}, "cells": [{"contact_face": "(001)", "contact_strains_percent": [1.0, -3.5], "area_angstrom2": 35.3, "formula": "Cr16Ga30N24Nb24O48", "electron_barrier_eV": 0.8, "hole_barrier_eV": 3.39, "interface_energy_J_per_m2": -1.16, "k_mesh": [6, 4, 1], "largest_force_eV_per_angstrom": 0.091, "relaxation_settled": true, "thickest_mixed_layer_angstrom": 0.0, "contact_atoms": 64, "contact_atoms_over_3.6_angstrom_from_the_semiconductors": 48, "structure_from_the_learned_potential": {"lattice_angstrom": [[0.0, 5.808, 0.0], [-6.077, 0.0, 0.0], [3.034, -0.053, 43.671]], "species": ["Nb", "Nb", "Nb", "Nb", "N", "N", "N", "N", "N", "N", "N", "N", "Nb", "Nb", "Nb", "Nb", "O", "O", "O", "O", "Ga", "Ga", "Ga", "O", "O", "O", "O", "Ga", "Ga", "Ga", "Ga", "O", "O", "O", "O", "O", "O", "O", "O", "Ga", "Ga", "Ga", "Ga", "O", "O", "O", "O", "Ga", "Ga", "Ga", "Ga", "O", "O", "O", "O", "O", "O", "O", "O", "Ga", "Ga", "Ga", "Ga", "O", "O", "O", "O", "Ga", "Ga", "Ga", "Ga", "O", "O", "O", "O", "O", "O", "O", "O", "Ga", "Ga", "Ga", "Ga", "O", "O", "O", "O", "Ga", "Ga", "Ga", "O", "O", "O", "O", "Nb", "Nb", "Nb", "Nb", "N", "N", "N", "N", "N", "N", "N", "N", "Nb", "Nb", "Nb", "Nb", "Cr", "Cr", "Cr", "Cr", "Cr", "Cr", "Cr", "Cr", "Nb", "Nb", "Nb", "Nb", "N", "N", "N", "N", "N", "N", "N", "N", "Nb", "Nb", "Nb", "Nb", "Cr", "Cr", "Cr", "Cr", "Cr", "Cr", "Cr", "Cr"], "cartesian_positions_angstrom": [[-3.035, 0.039, -15.736], [-6.073, 2.944, -15.729], [-3.034, 2.944, -15.727], [0.004, 0.039, -15.719], [-1.515, 1.491, -15.449], [-4.553, 1.492, -15.45], [-4.553, 4.393, -15.448], [-1.515, 4.393, -15.446], [-3.034, 0.044, -13.461], [0.004, 2.95, -13.411], [-3.032, 2.95, -13.318], [-6.068, 0.044, -13.289], [-1.505, 1.475, -13.169], [-4.565, 1.482, -13.17], [-1.504, 4.42, -13.16], [-4.564, 4.414, -13.161], [-1.693, 1.528, -11.203], [-4.38, 1.527, -11.203], [-4.376, 4.367, -11.193], [-1.697, 4.367, -11.193], [-3.037, 2.942, -10.73], [-4.547, 0.048, -10.037], [-1.524, 0.048, -10.037], [-6.074, 0.03, -9.085], [-3.036, 0.072, -9.029], [-3.038, 2.921, -8.904], [-6.077, 2.866, -8.91], [-4.619, 2.932, -7.87], [-1.458, 2.931, -7.868], [-6.076, 5.754, -7.039], [-3.038, 5.758, -7.022], [-4.55, 4.562, -7.026], [-1.525, 4.562, -7.025], [-1.526, 1.334, -6.896], [-4.549, 1.334, -6.897], [-3.038, 0.154, -5.051], [0.001, 0.153, -5.061], [-3.038, 2.77, -4.931], [0.0, 2.77, -4.931], [-1.519, 1.561, -4.864], [-4.557, 1.561, -4.864], [-3.038, 4.38, -4.054], [0.0, 4.38, -4.054], [-1.519, 4.423, -3.02], [-4.557, 4.423, -3.02], [-1.519, 1.426, -2.931], [-4.557, 1.426, -2.931], [0.0, 1.469, -1.897], [-3.038, 1.469, -1.897], [-1.519, 4.288, -1.087], [-4.557, 4.288, -1.087], [0.0, 3.079, -1.02], [-3.038, 3.079, -1.02], [0.0, 5.69, -0.913], [-3.038, 5.69, -0.913], [-1.519, 4.504, 0.913], [-4.557, 4.504, 0.913], [-1.519, 1.308, 1.02], [-4.557, 1.308, 1.02], [0.0, 0.099, 1.087], [-3.038, 0.099, 1.087], [-1.519, 2.918, 1.897], [-4.557, 2.918, 1.897], [0.0, 2.961, 2.931], [-3.038, 2.961, 2.931], [0.0, 5.772, 3.02], [-3.038, 5.772, 3.02], [-4.557, 0.006, 4.054], [-1.519, 0.006, 4.054], [0.0, 2.826, 4.864], [-3.038, 2.826, 4.864], [-4.557, 1.616, 4.931], [-1.519, 1.616, 4.931], [-4.558, 4.233, 5.052], [-1.519, 4.234, 5.06], [-3.048, 3.052, 6.896], [-6.066, 3.052, 6.897], [-3.044, 5.632, 7.025], [-6.072, 5.632, 7.026], [-4.558, 4.439, 7.023], [-1.52, 4.439, 7.038], [-2.975, 1.455, 7.868], [-0.061, 1.455, 7.87], [-1.519, 1.518, 8.912], [-4.556, 1.468, 8.901], [-4.558, 4.313, 9.027], [-1.519, 4.355, 9.084], [-6.069, 4.338, 10.038], [-3.046, 4.34, 10.038], [-4.552, 1.446, 10.727], [-5.896, 5.831, 11.188], [-3.218, 5.83, 11.191], [-5.896, 2.859, 11.199], [-3.214, 2.86, 11.2], [-0.012, 5.787, 13.159], [-3.031, 5.771, 13.164], [-0.013, 2.903, 13.17], [-3.028, 2.917, 13.171], [-1.512, 4.346, 13.281], [-4.553, 1.441, 13.316], [-1.522, 1.439, 13.414], [-4.561, 4.346, 13.463], [0.0, 5.796, 15.446], [-3.038, 5.795, 15.446], [-3.038, 2.89, 15.447], [0.0, 2.888, 15.448], [-1.519, 4.344, 15.72], [-4.557, 1.438, 15.729], [-1.52, 1.438, 15.733], [-4.559, 4.344, 15.74], [-0.0, 5.797, 17.476], [-3.039, 5.797, 17.476], [-0.0, 2.891, 17.475], [-3.04, 2.892, 17.475], [-4.557, 1.439, 18.76], [-1.519, 1.439, 18.755], [-4.557, 4.343, 18.757], [-1.519, 4.343, 18.758], [-0.0, 5.794, 20.502], [-3.038, 5.794, 20.502], [-0.0, 2.89, 20.502], [-3.039, 2.89, 20.502], [-4.557, 1.437, 20.812], [-1.519, 1.437, 20.81], [-4.557, 4.341, 20.811], [-1.519, 4.341, 20.811], [-0.001, 5.795, 22.858], [-3.039, 5.795, 22.859], [-0.001, 2.891, 22.857], [-3.039, 2.891, 22.859], [-4.558, 1.44, 23.17], [-1.52, 1.44, 23.17], [-4.558, 4.344, 23.17], [-1.52, 4.344, 23.17], [-0.0, 5.797, 24.912], [-3.038, 5.797, 24.912], [-0.0, 2.893, 24.91], [-3.039, 2.893, 24.914], [-4.558, 1.44, 26.194], [-1.518, 1.44, 26.193], [-4.558, 4.343, 26.194], [-1.518, 4.343, 26.193]]}, "structure_relaxed_in_r2scan": {"lattice_angstrom": [[0.0, 5.808, 0.0], [-6.077, 0.0, 0.0], [3.038, -0.056, 43.634]], "species": ["Nb", "Nb", "Nb", "Nb", "N", "N", "N", "N", "N", "N", "N", "N", "Nb", "Nb", "Nb", "Nb", "O", "O", "O", "O", "Ga", "Ga", "Ga", "O", "O", "O", "O", "Ga", "Ga", "Ga", "Ga", "O", "O", "O", "O", "O", "O", "O", "O", "Ga", "Ga", "Ga", "Ga", "O", "O", "O", "O", "Ga", "Ga", "Ga", "Ga", "O", "O", "O", "O", "O", "O", "O", "O", "Ga", "Ga", "Ga", "Ga", "O", "O", "O", "O", "Ga", "Ga", "Ga", "Ga", "O", "O", "O", "O", "O", "O", "O", "O", "Ga", "Ga", "Ga", "Ga", "O", "O", "O", "O", "Ga", "Ga", "Ga", "O", "O", "O", "O", "Nb", "Nb", "Nb", "Nb", "N", "N", "N", "N", "N", "N", "N", "N", "Nb", "Nb", "Nb", "Nb", "Cr", "Cr", "Cr", "Cr", "Cr", "Cr", "Cr", "Cr", "Nb", "Nb", "Nb", "Nb", "N", "N", "N", "N", "N", "N", "N", "N", "Nb", "Nb", "Nb", "Nb", "Cr", "Cr", "Cr", "Cr", "Cr", "Cr", "Cr", "Cr"], "cartesian_positions_angstrom": [[-3.036, 0.042, -15.748], [-6.074, 2.948, -15.73], [-3.036, 2.948, -15.749], [0.001, 0.042, -15.693], [-1.523, 1.5, -15.432], [-4.549, 1.499, -15.432], [-4.549, 4.395, -15.43], [-1.523, 4.394, -15.43], [-3.036, 0.042, -13.406], [0.002, 2.948, -13.346], [-3.036, 2.948, -13.349], [-6.076, 0.043, -13.234], [-1.499, 1.483, -13.172], [-4.573, 1.479, -13.175], [-1.499, 4.411, -13.167], [-4.573, 4.415, -13.169], [-1.709, 1.542, -11.172], [-4.366, 1.542, -11.173], [-4.365, 4.353, -11.166], [-1.71, 4.351, -11.164], [-3.039, 2.945, -10.688], [-4.542, 0.047, -10.044], [-1.533, 0.046, -10.044], [-6.076, 0.035, -9.07], [-3.038, 0.066, -8.998], [-3.038, 2.925, -8.855], [-6.076, 2.891, -8.88], [-4.618, 2.945, -7.85], [-1.458, 2.945, -7.85], [-6.076, 5.765, -7.046], [-3.038, 5.762, -7.027], [-4.556, 4.569, -6.984], [-1.521, 4.569, -6.984], [-1.527, 1.342, -6.874], [-4.549, 1.342, -6.873], [-3.038, 0.162, -5.029], [0.0, 0.161, -5.035], [-3.038, 2.77, -4.931], [0.0, 2.77, -4.931], [-1.519, 1.561, -4.864], [-4.557, 1.561, -4.864], [-3.038, 4.38, -4.054], [0.0, 4.38, -4.054], [-1.519, 4.423, -3.02], [-4.557, 4.423, -3.02], [-1.519, 1.426, -2.931], [-4.557, 1.426, -2.931], [0.0, 1.469, -1.897], [-3.038, 1.469, -1.897], [-1.519, 4.288, -1.087], [-4.557, 4.288, -1.087], [0.0, 3.079, -1.02], [-3.038, 3.079, -1.02], [0.0, 5.69, -0.913], [-3.038, 5.69, -0.913], [-1.519, 4.504, 0.913], [-4.557, 4.504, 0.913], [-1.519, 1.308, 1.02], [-4.557, 1.308, 1.02], [0.0, 0.099, 1.087], [-3.038, 0.099, 1.087], [-1.519, 2.918, 1.897], [-4.557, 2.918, 1.897], [0.0, 2.961, 2.931], [-3.038, 2.961, 2.931], [0.0, 5.772, 3.02], [-3.038, 5.772, 3.02], [-4.557, 0.006, 4.054], [-1.519, 0.006, 4.054], [0.0, 2.826, 4.864], [-3.038, 2.826, 4.864], [-4.557, 1.616, 4.931], [-1.519, 1.616, 4.931], [-4.558, 4.225, 5.03], [-1.519, 4.226, 5.036], [-3.045, 3.045, 6.874], [-6.07, 3.045, 6.874], [-3.041, 5.627, 6.984], [-6.074, 5.626, 6.984], [-4.557, 4.432, 7.028], [-1.519, 4.43, 7.047], [-2.977, 1.443, 7.851], [-0.061, 1.442, 7.851], [-1.519, 1.497, 8.881], [-4.557, 1.461, 8.856], [-4.557, 4.32, 8.999], [-1.519, 4.351, 9.071], [-6.062, 4.34, 10.045], [-3.052, 4.34, 10.044], [-4.559, 1.441, 10.688], [-5.885, 5.842, 11.165], [-3.229, 5.843, 11.164], [-5.885, 2.845, 11.173], [-3.229, 2.844, 11.172], [-0.016, 5.779, 13.17], [-3.018, 5.786, 13.167], [-0.015, 2.909, 13.175], [-3.019, 2.901, 13.173], [-1.52, 4.344, 13.236], [-4.555, 1.439, 13.349], [-1.518, 1.439, 13.346], [-4.555, 4.344, 13.406], [0.008, 5.8, 15.43], [-3.042, 5.8, 15.43], [-3.042, 2.887, 15.432], [0.008, 2.887, 15.432], [-1.518, 4.344, 15.694], [-4.556, 1.439, 15.75], [-1.517, 1.439, 15.731], [-4.555, 4.344, 15.748], [0.001, 5.794, 17.468], [-3.036, 5.794, 17.468], [0.001, 2.893, 17.469], [-3.036, 2.893, 17.469], [-4.556, 1.439, 18.756], [-1.518, 1.439, 18.75], [-4.556, 4.343, 18.755], [-1.518, 4.343, 18.747], [0.001, 5.795, 20.497], [-3.037, 5.795, 20.496], [0.001, 2.891, 20.497], [-3.037, 2.891, 20.497], [-4.556, 1.439, 20.808], [-1.518, 1.439, 20.802], [-4.556, 4.343, 20.808], [-1.518, 4.343, 20.802], [0.001, 5.795, 22.827], [-3.036, 5.795, 22.832], [0.001, 2.891, 22.827], [-3.036, 2.891, 22.833], [-4.556, 1.439, 23.138], [-1.518, 1.439, 23.138], [-4.556, 4.343, 23.138], [-1.518, 4.343, 23.138], [0.002, 5.795, 24.88], [-3.037, 5.795, 24.888], [0.002, 2.891, 24.879], [-3.037, 2.891, 24.885], [-4.555, 1.437, 26.165], [-1.518, 1.437, 26.165], [-4.555, 4.345, 26.166], [-1.518, 4.344, 26.165]]}}], "notes_on_the_results": {"notes": ["in cell 1 the two interfaces together hold much more O than the semiconductor's formula gives, as the search could add and remove atoms; a real contact with less O to draw on could have another barrier", "a negative interface energy may mean that the two crystals gain by reacting, or may come from where a free chemical potential was put in its range. The barrier is that of the arrangements found, and another search could give a different one", "the search could add or remove atoms at the chemical potentials given, as if from a reservoir, and the interface energy includes what that gained; had the two crystals been their only source, with pure elements left over, the same cells would give 1.64 J/m², or less if those elements reacted in turn", "the valence edge is the highest level on the k-mesh, without spin–orbit coupling, so the gap and the hole barrier may be a little over this method's converged values"]}, "run_times": ["structure search with the learned potential PET-MAD (142 atoms): 912 s on 16 vCPUs (AMD EPYC).", "r²SCAN relaxation (142 atoms): 163 s on 16 vCPUs (AMD EPYC).", "r²SCAN single point (142 atoms): 485 s on 16 vCPUs (AMD EPYC)."]}